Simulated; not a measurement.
{"formula": "ScZr3Fe8", "space_group": "R3m", "property": "magnetic moments under pressure", "method": {"name": "r²SCAN, from cells of slightly less and more volume with the shape and atoms relaxed, at 0 K", "program": "dft", "known_error": "In our tests of r²SCAN on three strongly magnetic metals, the net moment's fall with pressure was within 12% of the measured one in two of them, but three times too small in YFe₂, and in 29 crystals whose d ln m/d ln V was 1 or more, another meta-GGA found no magnetic order in half, and typically differed by a factor of two in the rest."}, "notes": ["The remaining notes are on the crystal's structure and ground state.", "r²SCAN can give a metal moments that are too large, or that the real one lacks, and can choose the wrong order."], "structure": {"cell": {"a": 5.01, "c": 24.54}, "sites": [["Sc", "3a", 0, 0, 0], ["Zr", "3a", 0, 0, 0.1242], ["Zr", "3a", 0, 0, 0.5002], ["Zr", "3a", 0, 0, 0.626], ["Fe", "3a", 0, 0, 0.3128], ["Fe", "3a", 0, 0, 0.8126], ["Fe", "9b", 0.1664, 0.8336, 0.3959], ["Fe", "9b", 0.1666, 0.8334, 0.896]], "relaxed_in": "r²SCAN", "starting_structure": "a calculated one from the Alexandria database"}, "values": {"log_moment_slope_with_log_volume": 1.08, "hydrostatic_bulk_modulus_GPa": 133}, "ground_state": {"method": "r²SCAN", "program": "dft", "energy_above_hull_meV_per_atom": 0, "magnetic_order": "ferrimagnetic"}, "notes_on_the_results": {"notes": ["With 2% less and more volume (steps of 0.02 in ln V), and the shape and atoms relaxed, in the same magnetic order, the pressure changes by +2.76 and −2.56 GPa, which is a bulk modulus of 133 GPa. Each 1% of volume changes a by 0.34% and c by 0.33%.", "The integral of the spin density's size, which is 2.19 μB per atom, changes by −2.19% when squeezed and by +2.12% when stretched, so d ln m/d ln V is 1.08. The net moment changes by −0.199 and +0.176 μB per formula unit."]}, "run_times": {"this_property": ["r²SCAN relaxation in a fixed cell, 5 runs (12 atoms, 500 k-points, spin-polarised): from 15 s (1 step) to 62 s (3 steps) on 16 vCPUs, summing to 3.4 min."]}}